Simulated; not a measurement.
{"formula": "Mg3HgTe4", "space_group": "P-43m", "property": "self-trapping of a carrier as a small polaron", "of": {"carrier": "electron"}, "method": {"name": "r²SCAN+rVV10 supercell at one k-point, searched from several distortions in PBEsol, with the carrier's self-interaction avoided by taking its energy from an orbital of the distorted, neutral cell and its forces from a run with a twentieth of it, and corrected for the cell's size", "program": "VASP 6.6.1, with our DFT code for the permittivities, and pydefect 0.10.1 for the correction", "known_error": "In 34 cases in oxides and halides, of which only three were free holes, it agreed with measurement on whether a carrier traps itself."}, "notes": ["A starting distortion around a single atom was calculated for Hg, and for no other element.", "The values leave out spin–orbit coupling.", "The remaining notes are on the crystal's structure and ground state.", "The gap in r²SCAN+rVV10 is typically 20 to 30% too narrow, by our tests.", "With spin–orbit coupling a gap in r²SCAN+rVV10 is usually too narrow, so it needn't be nearer the real one than the gap without."], "structure": {"cell": {"a": 6.459}, "sites": [["Mg", "3c", 0, 0.5, 0.5], ["Hg", "1a", 0, 0, 0], ["Te", "4e", 0.2538, 0.2538, 0.2538]], "relaxed_in": "r²SCAN+rVV10", "starting_structure": "a calculated one, made by putting other elements into a structure from the Materials Project or the Crystallography Open Database and relaxing it with the learned potential PET-OMat"}, "values": {"trapping_energy_eV": 0.0}, "ground_state": {"method": "r²SCAN+rVV10", "program": "our DFT code", "energy_above_hull_meV_per_atom": 10, "magnetic_order": "none"}, "notes_on_the_results": {"notes": ["The supercell has 48 atoms, and its images lie 11.2 Å apart. In that cell, at one mean-value k-point, away from Γ, VASP relaxed one starting distortion with PBEsol, in which it never bound the electron, and then that one with r²SCAN+rVV10. In r²SCAN+rVV10, at that k-point, the undistorted cell's lowest empty orbital is 49% on Te and 49% on Hg, counting only what lies within spheres about the atoms, which would miss much of it if it is s-like.", "No self-trapped electron was found. Held on a single Hg (one with 4 Te neighbours), it costs 0.66 eV more than a free electron at the conduction-band bottom, and is on the verge of spreading out. So the trapping energy is given as 0. A large polaron, wider than the cell, isn't ruled out."]}, "run_times": {"this_property": ["Our DFT code, r²SCAN single point, 2 runs (8 atoms): 6 s (128 k-points) and 9 s (32 k-points) on 4 vCPUs (AMD EPYC).", "Our DFT code, r²SCAN single point with band energies, 2 runs (8 atoms, 32 k-points): 5 s (bands at 4 k-points) and 6 s (bands at 19 k-points) on 4 vCPUs (AMD EPYC 9R45).", "Our DFT code, r²SCAN DFPT Γ-point phonons, permittivity and Born charges with their ground state (8 atoms, 54 k-points, further k-points of its own for the field's response): 3.1 min on 4 vCPUs (Intel Xeon Platinum 8488C).", "pydefect, finite-size charge corrections: 3 s on 4 vCPUs (AMD EPYC)."]}}